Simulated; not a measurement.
{"series": "Films of ZrNi2Al5 (space group I4/mmm) with diffuse faces", "what_changes": "the face and the current's direction", "about": "These values are gathered from the members' own records, and the series may have further members that aren't given here. A pair of members is compared in the methods that have both. The methods disagree on it if two put it in opposite orders, each by more than any stated margin, and it's otherwise too close to tell if one is within that margin. Signs are counted likewise. A percentage is null where the mean size is within the margin. Agreement between methods doesn't show that they're right.", "quantities": [{"quantity": "the resistivity at 10 nm and 295 K, in µΩ cm", "methods_and_checks": ["Plane-wave PAW DFT, on perfect crystals, each at its functional's own 0 K lattice. Each film or square line is a flawless single crystal at 295 K, with the bulk's bands, and with walls that are assumed to scatter every electron diffusely. Grain boundaries, liners, surface states and confinement are left out, so the narrowest widths only show that model's limit. It's solved in the relaxation-time approximation, in which each state takes the transport time of the nearest patch of the Fermi surface in the bulk's full Boltzmann solution for scattering by phonons. A mean is over 192 evenly spread orientations, as for long grains in series. This model passed its lab check on elemental metals' films. With diffuse faces the main method differed from 16 measured rises in resistivity of thin single-crystal films, of 6 elemental metals and nearly all from one laboratory, by 39% on average (12 too low), where our limit for passing is 50%, and gave about half of the one magnet's. It differed from 12 less certain values by a factor of 1.5 on average. An earlier study of this model missed a stricter limit on more films. Lines are unchecked. No compound has a firm check. The indices count a conventional cell whose a, b and c are 4.00, 4.00 and 14.49 Å."], "members": [{"member": "(001), with the current along [100]", "r²SCAN": 16.5, "PBEsol": 16.7, "RPBE": 18.3, "r²SCAN with spin–orbit coupling": 16.5}, {"member": "(001), with the current at right angles to [100]", "r²SCAN": 16.5, "PBEsol": 16.7, "RPBE": 18.3, "r²SCAN with spin–orbit coupling": 16.5}, {"member": "(100), with the current along [010]", "r²SCAN": 17.5, "PBEsol": 17.6, "RPBE": 19.2, "r²SCAN with spin–orbit coupling": 17.6}, {"member": "(100), with the current at right angles to [010]", "r²SCAN": 47.8, "PBEsol": 47.5, "RPBE": 51.7, "r²SCAN with spin–orbit coupling": 48.6}, {"member": "(110), with the current along [1-10]", "r²SCAN": 19.1, "PBEsol": 19.5, "RPBE": 20.8, "r²SCAN with spin–orbit coupling": 19.1}, {"member": "(110), with the current at right angles to [1-10]", "r²SCAN": 49.8, "PBEsol": 50.1, "RPBE": 53.7, "r²SCAN with spin–orbit coupling": 50.8}, {"member": "(101), with the current along [010]", "r²SCAN": 17.3, "PBEsol": 17.3, "RPBE": 18.9, "r²SCAN with spin–orbit coupling": 17.3}, {"member": "(101), with the current at right angles to [010]", "r²SCAN": 45.5, "PBEsol": 45.4, "RPBE": 48.9, "r²SCAN with spin–orbit coupling": 46.1}, {"member": "(111), with the current along [1-10]", "r²SCAN": 18.8, "PBEsol": 19.3, "RPBE": 20.6, "r²SCAN with spin–orbit coupling": 18.9}, {"member": "(111), with the current at right angles to [1-10]", "r²SCAN": 48.3, "PBEsol": 48.4, "RPBE": 51.9, "r²SCAN with spin–orbit coupling": 49.0}], "agreement": {"margin": 0.3, "all methods": {"on_each_member's_sign": {"agree": 10, "disagree": 0}, "on_each_pair's_order": {"agree": 41, "disagree": 0, "too_close_to_tell": 4}}, "PBEsol against r²SCAN": {"on_each_member's_sign": {"agree": 10, "disagree": 0}, "on_each_pair's_order": {"agree": 42, "disagree": 0, "too_close_to_tell": 3}, "mean_difference": 0.14, "mean_absolute_difference_as_percent_of_the_mean_size": 0.7, "mean_absolute_difference_in_changes_between_members_as_percent_of_their_mean_size": 1.7}, "RPBE against r²SCAN": {"on_each_member's_sign": {"agree": 10, "disagree": 0}, "on_each_pair's_order": {"agree": 41, "disagree": 0, "too_close_to_tell": 4}, "mean_difference": 2.52, "mean_absolute_difference_as_percent_of_the_mean_size": 8.5, "mean_absolute_difference_in_changes_between_members_as_percent_of_their_mean_size": 6.6}, "r²SCAN with spin–orbit coupling against r²SCAN": {"on_each_member's_sign": {"agree": 10, "disagree": 0}, "on_each_pair's_order": {"agree": 42, "disagree": 0, "too_close_to_tell": 3}, "mean_difference": 0.33, "mean_absolute_difference_as_percent_of_the_mean_size": 1.1, "mean_absolute_difference_in_changes_between_members_as_percent_of_their_mean_size": 2.6}}}]}